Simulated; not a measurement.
{"material": "amorphous Al₃₉Ta₃₁Ti₃₀ oxide", "nominal_atomic_percent": {"Al": 13.18, "O": 66.22, "Ta": 10.47, "Ti": 10.14}, "how_its_cells_were_made": "The learned potential PET-MAD-S 1.6 cooled 6 melts of about 101 atoms (starting temperature 4000 to 4400 K) at 88 to 98 K/ps, with its pressure corrected to DFT's, to 45% of their starting temperature, and then to 300 K in a few ps. VASP, in r²SCAN+rVV10 without spin, then relaxed each glass's atoms and volume at 0 K. Springs kept the hot anions from pairing. So fast a quench leaves more disorder than a real glass has, and the composition may really crystallise or unmix.", "cell": "Number 2 of 6. One cell's values scatter about the glass's.", "atoms_in_the_cell": {"Al": 14, "O": 66, "Ta": 10, "Ti": 10}, "structure": {"method": "A learned potential's quench, last relaxed in r²SCAN+rVV10 by our DFT code.", "cubic_cell_side_angstrom": 10.738, "positions_angstrom": {"Al": [[6.8, 9.84, 1.37], [5.95, 8.51, 7.79], [3.28, 1.68, 3.21], [4.98, 6.78, 5.33], [6.15, 2.19, 1.19], [0.03, 8.86, 4.04], [3.59, 3.75, 5.77], [1.79, 9.3, 6.59], [7.44, 5.49, 3.79], [0.49, 0.91, 5.12], [3.84, 5.97, 7.74], [6.19, 3.47, 7.66], [8.38, 9.93, 7.75], [8.56, 1.39, 3.0]], "O": [[1.69, 7.66, 7.16], [1.82, 10.46, 7.89], [3.82, 1.04, 9.72], [9.57, 9.21, 8.88], [5.58, 8.75, 0.46], [6.69, 6.73, 4.81], [2.59, 2.75, 6.75], [10.6, 7.21, 4.73], [8.57, 6.49, 10.25], [3.41, 5.39, 1.55], [8.79, 8.72, 4.36], [3.68, 6.64, 9.47], [3.71, 3.23, 4.12], [9.63, 1.27, 4.44], [0.7, 4.72, 6.01], [3.87, 5.46, 5.93], [5.72, 5.94, 0.62], [6.28, 7.36, 9.12], [5.8, 9.43, 5.33], [8.06, 8.69, 0.61], [8.55, 3.7, 10.53], [7.64, 3.01, 6.51], [3.15, 7.93, 1.3], [1.51, 5.47, 3.18], [4.37, 0.85, 4.57], [5.41, 3.35, 0.15], [7.33, 4.72, 8.27], [9.65, 6.7, 7.12], [2.13, 5.05, 8.0], [1.24, 0.39, 0.62], [0.29, 6.88, 9.56], [8.95, 0.92, 8.0], [3.1, 10.5, 2.58], [4.14, 7.45, 3.91], [0.19, 8.59, 0.87], [1.14, 2.09, 9.14], [0.47, 9.89, 5.52], [10.03, 3.88, 3.42], [7.62, 2.64, 2.08], [0.03, 2.04, 6.47], [8.23, 5.44, 2.21], [1.55, 8.19, 3.13], [2.47, 9.38, 10.34], [0.27, 10.24, 2.85], [1.63, 1.46, 3.99], [4.53, 9.38, 8.75], [8.1, 10.53, 6.05], [10.37, 4.43, 8.36], [5.89, 9.56, 2.92], [2.2, 2.5, 1.91], [5.03, 1.97, 2.51], [7.15, 1.3, 4.38], [4.85, 7.35, 6.99], [6.08, 1.93, 8.54], [3.08, 9.35, 5.46], [6.37, 0.6, 0.37], [8.8, 5.51, 4.9], [6.34, 4.18, 3.86], [2.67, 4.01, 10.44], [7.64, 8.25, 6.95], [5.2, 3.1, 6.17], [6.79, 10.01, 8.48], [9.9, 1.93, 1.83], [0.15, 4.54, 0.94], [4.8, 4.57, 8.48], [8.02, 10.54, 2.54]], "Ta": [[4.29, 9.75, 4.13], [8.75, 1.61, 6.31], [0.02, 5.31, 4.42], [2.12, 0.45, 9.56], [9.69, 8.13, 10.35], [0.61, 6.31, 7.83], [4.41, 4.82, 10.44], [5.67, 2.55, 4.33], [1.08, 3.24, 7.68], [9.2, 3.93, 1.59]], "Ti": [[5.63, 0.46, 9.33], [1.94, 4.22, 1.35], [7.33, 9.95, 4.33], [8.57, 7.29, 5.69], [2.85, 6.85, 2.74], [8.75, 4.89, 9.21], [0.74, 1.16, 2.22], [4.04, 8.33, 10.17], [1.82, 9.34, 1.54], [6.78, 7.25, 0.0]]}}, "density": {"method": "The volume that VASP's r²SCAN+rVV10 gave after the learned potential's quench.", "known_error": "It was 4% from the measured density (root mean square) in 45 oxide glasses and dense films.", "g_per_cm3": 4.99}, "thermal_conductivity": {"method": "Calculated by the harmonic theory of Allen and Feldman, in r²SCAN+rVV10 without spin, by our plane-wave PAW DFT code. That relaxed the cell's atoms again at its volume, to 0.003 eV/Å, and found its force constants by perturbation theory, at 500 eV and Γ. They were interpolated to 4×4×4 wavevectors, with the long-ranged forces of the Born charges. A mode's diffusivity sums its couplings to the others by the heat flux, and we gave that sum's delta function a Gaussian's standard deviation of 1.3 meV, which is four spacings of the lower half of the modes. The modes have Bose–Einstein statistics, and the structure is frozen at every temperature. Anharmonicity, the long free paths of sound waves, any electrons' heat and a film's interfaces are left out.", "known_error": "It usually reads low, and it failed its check on films. For about 55 bulk oxide glasses at room temperature, it gave a median 0.8 of the measured value, and 0.65 to 1.1 for eight in ten. About a quarter of those were measured as diffusivities, which we multiplied by our own heat capacities. For 19 oxide and nitride films the median was 0.8 too, but that range was 0.5 to 1.6, and it predicted the changes between one laboratory's films no better than assuming none. In–Zn and In–Ga–Zn oxides read 0.45 to 0.75, and no oxide of Hf or Zr could be checked. Other temperatures are nearly unchecked, and the cold values can be much lower still, as Si₃N₄'s was at 100 K.", "at_300_k_w_per_m_k": 0.876, "along_x_y_and_z_at_300_k_w_per_m_k": [0.896, 0.882, 0.851], "by_temperature_w_per_m_k": {"100 K": 0.381, "150 K": 0.561, "200 K": 0.698, "250 K": 0.8, "300 K": 0.876, "400 K": 0.976, "500 K": 1.03, "600 K": 1.07}}, "dielectric_response": {"method": "Perturbation theory in r²SCAN+rVV10 by our DFT code, on a shifted 2×2×2 mesh, with the ions' part from the harmonic modes at Γ. One soft mode can dominate that part in a cell.", "known_error": "These weren't themselves checked against measurements. In 356 oxide cells both constants were a median 2% above those of a method in VASP, whose static constant erred by about 25% against measured oxides. That one was 1.6 to 1.8 times too high for five of nine films with much La or Zr, and only 0.4 to 0.6 of the four highest measured constants, those of Nb₂O₅, SrTa₂O₆, LaLuO₃ and a bismuth borate.", "electronic_dielectric_constant": 3.87, "static_dielectric_constant": 13.6, "mean_born_charges_e": {"Al": 3.19, "O": -2.2, "Ta": 5.61, "Ti": 4.44}}, "run_times": ["r²SCAN+rVV10 relaxation, perturbation theory with a field and Allen–Feldman sums in our DFT code (100 atoms): 513 s on 16 vCPUs (AMD EPYC)."]}